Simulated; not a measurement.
{"material": "amorphous B₅₀Si₅₀ oxynitride with 30% N", "nominal_atomic_percent": {"B": 19.83, "N": 18.1, "O": 42.24, "Si": 19.83}, "how_its_cells_were_made": "The learned potential PET-MAD-S 1.6 cooled 6 melts of about 100 atoms (starting temperature 4100 to 4500 K) at 110 to 120 K/ps, with its pressure corrected to DFT's, to 45% of their starting temperature, and then to 300 K in a few ps. VASP, in r²SCAN+rVV10 without spin, then relaxed each glass's atoms and volume at 0 K. Springs kept the hot anions from pairing. So fast a quench leaves more disorder than a real glass has, and the composition may really crystallise or unmix.", "caution": "Some of these results are doubtful; see the notes after them.", "cell": "Number 1 of 6. One cell's values scatter about the glass's.", "atoms_in_the_cell": {"B": 20, "N": 18, "O": 43, "Si": 20}, "structure": {"method": "A learned potential's quench, last relaxed in r²SCAN+rVV10 by our DFT code.", "cubic_cell_side_angstrom": 10.617, "positions_angstrom": {"B": [[2.21, 7.77, 9.73], [7.73, 4.04, 5.32], [3.91, 2.32, 10.6], [4.57, 8.51, 10.23], [4.97, 2.99, 6.93], [0.27, 9.68, 1.84], [5.44, 8.16, 7.98], [4.49, 3.83, 8.85], [1.42, 1.86, 4.96], [6.97, 4.14, 8.58], [2.83, 5.39, 7.87], [0.28, 7.65, 0.47], [0.95, 9.08, 8.1], [4.93, 0.11, 0.37], [0.4, 0.84, 8.52], [10.16, 3.5, 5.53], [7.29, 6.64, 8.36], [6.64, 9.74, 9.87], [6.98, 9.63, 5.19], [5.98, 7.87, 6.25]], "N": [[0.36, 2.85, 4.53], [5.63, 8.75, 9.29], [4.72, 8.54, 6.74], [6.93, 5.25, 5.5], [1.79, 4.37, 7.75], [3.53, 7.43, 10.14], [9.84, 1.06, 9.32], [7.17, 0.26, 5.11], [8.14, 6.57, 3.37], [9.12, 4.45, 5.16], [4.56, 9.37, 0.79], [6.83, 8.28, 5.11], [8.35, 2.05, 0.35], [7.92, 4.81, 1.19], [8.03, 9.64, 10.41], [6.3, 7.13, 7.44], [7.07, 5.46, 9.21], [9.6, 7.24, 1.02]], "O": [[2.59, 2.72, 10.58], [1.4, 1.76, 8.42], [5.18, 5.59, 0.73], [4.34, 6.49, 5.15], [8.94, 2.84, 2.74], [6.28, 2.8, 1.94], [8.43, 7.42, 8.46], [10.27, 5.06, 2.68], [1.08, 7.03, 10.16], [0.95, 3.05, 1.91], [0.72, 9.39, 3.1], [9.14, 7.15, 5.86], [4.13, 1.15, 0.65], [0.75, 8.9, 0.81], [9.99, 5.63, 7.73], [7.05, 7.28, 0.61], [1.64, 0.59, 4.5], [5.14, 1.88, 4.02], [2.34, 8.51, 5.25], [4.57, 3.95, 5.97], [5.75, 3.81, 8.0], [3.4, 9.67, 3.22], [5.56, 8.03, 2.93], [7.34, 2.8, 5.13], [4.83, 3.17, 10.06], [7.87, 8.96, 2.4], [3.39, 7.23, 2.09], [2.02, 8.87, 8.92], [2.24, 2.25, 5.97], [6.01, 0.3, 10.18], [3.83, 2.77, 7.93], [3.55, 3.1, 2.34], [3.88, 5.09, 8.71], [9.96, 0.01, 1.46], [5.49, 1.77, 6.6], [2.55, 5.11, 0.97], [0.28, 8.04, 7.55], [10.29, 3.18, 6.87], [2.74, 6.58, 7.18], [0.52, 10.31, 7.79], [10.27, 3.75, 9.47], [5.22, 4.58, 3.56], [7.93, 3.19, 8.55]], "Si": [[6.25, 1.61, 5.19], [3.68, 6.25, 0.81], [7.83, 3.11, 1.57], [9.11, 2.61, 9.54], [4.2, 8.62, 2.29], [9.04, 0.45, 0.14], [8.23, 8.34, 0.91], [6.75, 5.71, 0.28], [2.02, 9.68, 4.08], [2.25, 2.74, 7.49], [0.13, 4.29, 8.01], [7.08, 7.93, 3.39], [9.04, 5.89, 2.02], [10.42, 3.44, 2.99], [9.63, 7.13, 7.4], [3.46, 7.57, 6.07], [5.25, 5.12, 5.09], [5.04, 3.09, 2.95], [2.36, 3.54, 1.33], [8.42, 6.01, 4.97]]}}, "density": {"method": "The volume that VASP's r²SCAN+rVV10 gave after the learned potential's quench.", "known_error": "It was 4% from the measured density (root mean square) in 45 oxide glasses and dense films.", "g_per_cm3": 2.38}, "thermal_conductivity": {"method": "Calculated by the harmonic theory of Allen and Feldman, in r²SCAN+rVV10 without spin, by our plane-wave PAW DFT code. That relaxed the cell's atoms again at its volume, to 0.003 eV/Å, and found its force constants by perturbation theory, at 500 eV and Γ. They were interpolated to 4×4×4 wavevectors, with the long-ranged forces of the Born charges. A mode's diffusivity sums its couplings to the others by the heat flux, and we gave that sum's delta function a Gaussian's standard deviation of 1.9 meV, which is four spacings of the lower half of the modes. The modes have Bose–Einstein statistics, and the structure is frozen at every temperature. Anharmonicity, the long free paths of sound waves, any electrons' heat and a film's interfaces are left out.", "known_error": "It usually reads low, and it failed its check on films. For about 55 bulk oxide glasses at room temperature, it gave a median 0.8 of the measured value, and 0.65 to 1.1 for eight in ten. About a quarter of those were measured as diffusivities, which we multiplied by our own heat capacities. For 19 oxide and nitride films the median was 0.8 too, but that range was 0.5 to 1.6, and it predicted the changes between one laboratory's films no better than assuming none. In–Zn and In–Ga–Zn oxides read 0.45 to 0.75, and no oxide of Hf or Zr could be checked. Other temperatures are nearly unchecked, and the cold values can be much lower still, as Si₃N₄'s was at 100 K.", "at_300_k_w_per_m_k": 0.959, "along_x_y_and_z_at_300_k_w_per_m_k": [1.02, 0.959, 0.898], "by_temperature_w_per_m_k": {"100 K": 0.403, "150 K": 0.599, "200 K": 0.75, "250 K": 0.866, "300 K": 0.959, "400 K": 1.09, "500 K": 1.18, "600 K": 1.24}}, "dielectric_response": {"method": "Perturbation theory in r²SCAN+rVV10 by our DFT code, on a shifted 2×2×2 mesh, with the ions' part from the harmonic modes at Γ. One soft mode can dominate that part in a cell.", "known_error": "These weren't themselves checked against measurements. In 356 oxide cells both constants were a median 2% above those of a method in VASP, whose static constant erred by about 25% against measured oxides. That one was 1.6 to 1.8 times too high for five of nine films with much La or Zr, and only 0.4 to 0.6 of the four highest measured constants, those of Nb₂O₅, SrTa₂O₆, LaLuO₃ and a bismuth borate.", "electronic_dielectric_constant": 2.67, "static_dielectric_constant": 4.87, "mean_born_charges_e": {"B": 2.17, "N": -1.98, "O": -1.72, "Si": 3.31}}, "notes_on_the_results": {"caution": ["In this cell, as last relaxed in r²SCAN+rVV10 by our DFT code, boron has only two neighbours within 2 Å at 1 of 20 sites. The learned potential's fast quench often leaves such atoms, which a real glass needn't have. In r²SCAN+rVV10, cells with them typically have a harmonic mode at 1,800 to 2,100 cm⁻¹, which cells without them lack."]}, "run_times": ["r²SCAN+rVV10 relaxation, perturbation theory with a field and Allen–Feldman sums in our DFT code (101 atoms): 352 s on 16 vCPUs (AMD EPYC)."]}